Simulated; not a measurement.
{"formula": "Mg2HgZnS4", "space_group": "I-42m", "property": "point defect", "of": {"defect": "N on S's site"}, "method": {"name": "r²SCAN supercell at one k-point, searched from several starting structures in PBEsol, corrected for its size, and set against HSE06's band edges", "program": "VASP 6.6.1, with our DFT code for the band edges and the permittivity, and pydefect 0.10.1 for the correction", "known_error": "Twenty-four acceptors' levels were 0.26 eV from measured ones on average, and mostly too deep; formation energies were 0.5 eV off for Schottky and Frenkel pairs, nearly all in halides, and a like calculation of neutral oxygen vacancies was 0.8 eV off."}, "notes": ["Charges from +3 to −1 were calculated, in a supercell of 48 atoms whose images lie 10.6 Å apart. There, at one mean-value k-point, away from Γ, VASP relaxed 18 defect structures with PBEsol, and then, with r²SCAN, the best at each charge that the defect held. A relaxation stops, often at its first step in the second functional, once it is predicted to gain under 4 meV more in the first or 8 meV in the second, and that gain is counted. One that runs out of steps may have up to 50 meV left. The size correction (after Kumagai and Oba) uses a static permittivity of 9.2 to 9.3 by axis.", "N₂ is taken as no richer than at 1000 K and 1 bar, and all else is at 0 K.", "The remaining notes are on the crystal's structure and ground state.", "The gap in r²SCAN is typically 20 to 30% too narrow, by our tests."], "caution": "Some of these results are doubtful; see the notes after them.", "structure": {"cell": {"a": 5.691, "c": 11.155}, "sites": [["Mg", "4d", 0, 0.5, 0.25], ["Hg", "2a", 0, 0, 0], ["Zn", "2b", 0, 0, 0.5], ["S", "8i", 0.2326, 0.2326, 0.374]], "relaxed_in": "r²SCAN", "starting_structure": "a calculated one from the Alexandria database"}, "values": {"host_band_gap_eV": 2.79, "stable_charges": [2, 1, -1], "transition_levels": [{"charges": "+2/+1", "above_valence_band_eV": 0.37, "below_conduction_band_eV": 2.42}, {"charges": "+1/-1", "above_valence_band_eV": 0.93, "below_conduction_band_eV": 1.86}], "formation_energy_with_fermi_level_at_valence_band_top_eV": {"+3": 3.04, "+2": 2.79, "+1": 3.15, "-1": 5.02}, "formation_energy_with_fermi_level_in_mid_gap_eV": 3.63, "growth_for_these_energies": {"favours_the_defect": "most", "chemical_potentials_from_elements_at_0_K_eV": {"N": -1.03, "S": -0.48}, "in_equilibrium_with": ["the phases into which the crystal would decompose, in its place", "elemental Hg", "N₂ gas at 1000 K and 1 bar", "solid HgS from the Materials Project"]}, "unpaired_electrons": {"+2": 1, "+1": 0, "-1": 0}}, "ground_state": {"method": "r²SCAN", "program": "our DFT code", "energy_above_hull_meV_per_atom": 29, "magnetic_order": "none"}, "notes_on_the_results": {"notes": ["Aligned by the mean electrostatic potential, HSE06's valence-band top lies 0.43 eV below r²SCAN's, and its conduction-band bottom 0.18 eV above r²SCAN's, whose gap is 2.19 eV with the supercell's settings. These values leave out spin–orbit coupling, which hardly changes the ground state's gap. Unless it is said below, a deep level stays put while those edges move, so its depth changes by that edge's shift.", "The level (+1/−1) takes more than one electron at once (negative U), and there the charge 0 lies 0.18 eV higher with its hole self-trapped (and its self-interaction taken out).", "At a charge of −1, it has 1 Zn at 1.96 Å, 2 Mg at 2.03 Å and 1 Hg at 2.19 Å, where S had 1 Zn at 2.34 Å, 2 Mg at 2.45 Å and 1 Hg at 2.57 Å. At a charge of +1, it has 1 S at 1.82 Å, 1 Zn at 2.00 Å and 2 Mg at 2.09 Å, where S had 1 Zn at 2.34 Å, 2 Mg at 2.45 Å and 1 Hg at 2.57 Å (of which 1 Hg is now 4.22 Å away), and lies 1.1 Å off the site, and one S atom has moved 1.0 Å towards the defect's site. At a charge of +2, with one unpaired electron and 84% of the atoms' spin on one S and one N, it has 1 S at 1.68 Å, 1 Zn at 2.11 Å and 2 Mg at 2.17 to 2.19 Å, where S had 1 Zn at 2.34 Å, 2 Mg at 2.45 Å and 1 Hg at 2.57 Å (of which 1 Hg is now 4.30 Å away), and lies 1.1 Å off the site, and one S atom has moved 1.2 Å towards the defect's site.", "These energies put the crystal 29 meV per atom above its competing phases of other formulas, which is within the functional's error, so it is taken as level with them, which narrows the chemical potentials' range or fixes them.", "The following capture's numbers are only for information, and aren't settled, since one of its two states is never stable. At a charge of 0 the defect can capture an electron from the conduction-band bottom, which frees 2.03 eV. The atoms then move, by 2.3 amu^½ Å in mass-weighted distance, and give 0.41 eV to phonons, so the emission peaks at 1.62 eV. Of that relaxation, 0.16 eV is the correction for the cell's size, mostly for the ions' polarisation beyond it. The motion and its forces are only those within the cell. By the forces that set off that motion, the phonons' mean energy is 42 meV, and so the Huang–Rhys factor is 9.7. That makes the band 0.31 eV wide at half its height in the cold, and 0.38 eV at 300 K. The two states' parabolas cross 1.6 eV up, which is the classical barrier to capture without light. Any error in HSE06's gap passes into these energies. This capture is at the level (0/−1), 0.75 eV above the valence-band top and 2.03 eV below the conduction-band bottom. That isn't among the levels above, since the state at a charge of 0 misses being stable by 0.18 eV where it comes nearest. In that state the hole traps itself. 49% of its orbital is on one N, with 8% on one Hg and 6% on one S nearby. The N's bond to Zn, of 1.96 Å, lengthens by 0.04 Å, its 2 bonds to Mg, of 2.03 Å, lengthen by between 0.11 and 0.13 Å, and its bond to Hg, of 2.19 Å, hardly changes.", "With the Fermi level at the valence-band top, the formation energy is 4.27 eV at a charge of 0. By these runs that charge is never stable.", "At a charge of +3, where it isn't stable, the last carriers may be the band's own, which only so small a cell holds near the defect. The level (+2/+1) lies inside r²SCAN's own valence band, and would leave the gap if it moved with that edge to HSE06's. Only the nearest neighbours are listed, so longer bonds may be left out. HSE06 often makes so wide a gap too narrow, by a few tenths of an eV or, in the widest, by over 2 eV, so levels may lie further from one edge or both than is given, and one just inside the true gap may be missed. The edges' error also passes into the formation energies of charged states, and of those with a shallow or localised carrier."]}, "run_times": {"this_property": ["Our DFT code, r²SCAN single point (8 atoms, 75 k-points): 4 s on 4 vCPUs (AMD EPYC).", "Our DFT code, HSE06 single point (8 atoms, 75 k-points): 25 s on 16 vCPUs (AMD EPYC).", "Our DFT code, r²SCAN single point with band energies (8 atoms, 5×5×5 k-mesh, bands at 4 k-points): 6 s on 4 vCPUs (AMD EPYC).", "Our DFT code, r²SCAN DFPT Γ-point phonons, permittivity and Born charges with their ground state (8 atoms, 75 k-points, further k-points of its own for the field's response): 23 s on 16 vCPUs (AMD EPYC).", "pydefect, finite-size charge corrections, 26 runs: 2 to 4 s each on 4 vCPUs, summing to 71 s.", "Its runs, timed or not, include those on the perfect crystal, and any on an element, but not those behind its hull of competing phases."]}}